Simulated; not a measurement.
{"formula": "K2SO4", "space_group": "Pnma", "property": "the optical frequencies, with the atoms that move in each", "method": {"name": "lattice dynamics at Γ, starting from the crystal as relaxed in vdW-DF-cx", "program": "VASP 6.6.1", "run_in": "vdW-DF-cx", "as_run": ["VASP calculated the vibrations at Γ from displacements in vdW-DF-cx, for the relaxed crystal."], "in_general": "The harmonic frequencies at the zone centre of the primitive cell are calculated in the ground state's own method and magnetic order, for a metal or an insulator. They leave out the longitudinal shift, anharmonicity and the rest of the zone, so they can't show that a crystal is stable. Against 15 or more crystals' measurements, r²SCAN's and HSE06's highest frequency was typically 2 or 3% off, more if soft. Our DFT code gives the force constants, or VASP the forces on displaced atoms, from which our own scripts take them. The scripts impose the crystal's symmetry and the acoustic sum rule, and find the modes."}, "notes": ["VASP calculated the vibrations at Γ from displacements in vdW-DF-cx, for the relaxed crystal."], "structure": {"cell": {"a": 7.488, "b": 5.755, "c": 10.078}, "sites": [["K", "4c", 0.0114, 0.25, 0.1994], ["K", "4c", 0.3308, 0.25, 0.9108], ["S", "4c", 0.2671, 0.25, 0.5801], ["O", "4c", 0.2003, 0.25, 0.4396], ["O", "4c", 0.4659, 0.25, 0.5832], ["O", "8d", 0.1974, 0.0376, 0.6487]], "relaxed_in": "vdW-DF-cx", "starting_structure": "a measured one from the Crystallography Open Database"}, "values": {"lowest_optical_vibration_at_Γ_in_cm⁻¹": 44, "highest_vibration_at_Γ_without_the_longitudinal_shift_in_cm⁻¹": 1123}, "notes_on_the_results": {"notes": ["Optical vibrations at Γ in cm⁻¹, each with the element that has the largest share of its kinetic energy: 44 (65% O), 49 (54% O), 66 (42% K), 68 (51% O), 73 (50% O), 79 (86% O), 83 (50% O), 84 (82% O), 87 (56% K), 95 (40% O), 97 (66% K), 98 (77% K), 99 (50% O), 100 (71% O), 101 (86% O), 105 (94% K), 106 (56% K), 107 (80% K), 109 (63% K), 112 (59% O), 113 (41% O), 117 (63% K), 119 (69% O), 120 (54% K), 120 (55% K), 122 (59% K), 127 (57% O), 129 (80% K), 129 (54% K), 134 (62% K), 135 (59% K), 135 (81% O), 139 (43% O), 140 (50% O), 141 (56% O), 143 (49% K), 150 (46% K), 153 (63% K), 154 (74% K), 154 (65% K), 160 (63% K), 165 (74% K), 171 (56% K), 179 (82% K), 179 (87% K), 421 (100% O), 423 (100% O), 424 (100% O), 424 (100% O), 427 (100% O), 429 (100% O), 430 (100% O), 431 (100% O), 576 (77% O), 579 (78% O), 580 (77% O), 580 (77% O), 581 (79% O), 582 (77% O), 583 (78% O), 584 (78% O), 586 (80% O), 587 (78% O), 591 (79% O), 597 (81% O), 935 (100% O), 936 (100% O), 936 (100% O), 936 (100% O), 1048 (55% O), 1060 (55% O), 1060 (55% O), 1061 (55% O), 1062 (55% O), 1065 (55% O), 1066 (55% O), 1081 (56% O), 1101 (55% O), 1103 (54% O), 1120 (55% O), 1123 (54% O). In a polar crystal these are the transverse frequencies.", "Each element's frequency in cm⁻¹, if one of its atoms moved in every primitive cell, all in step, with the other atoms held, as a root mean square over sites and directions: K 126, S 777 and O 578. The root mean square of all the frequencies at Γ, with the three acoustic ones as zero, is 531 cm⁻¹."]}, "run_times": {"this_calculation": ["VASP, vdW-DF-cx forces in one displaced cell for Γ phonons, 26 runs (28 atoms, 24 k-points): 2.6 to 13 min each on 16 vCPUs, summing to 2.0 h."]}}